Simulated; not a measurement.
{"formula": "YRuH5", "space_group": "Immm", "property": "relaxed structure and formation energy", "method": {"name": "r²SCAN", "program": "dft", "known_error": "On compounds other than oxides and halides in our tests, it missed measured formation enthalpies by 0.06 eV per atom and volumes by 1.6% on average. Its competing phases and elements may have used any of our builds. Put on one zero, their energies agreed within 0.13 meV per atom in nine of ten, but about one magnetic run in fifty ended in another state."}, "notes": ["A learned potential took the relaxation's first steps, and DFT finished it. No distortion of lower symmetry was looked for, except any that an order of spins or orbitals brings, so the crystal may be unstable against one.", "The hull is built from a list of measured and predicted phases of these elements, in the same method. Most of those were relaxed by a learned potential and then loosely by DFT, which in a few left the potential's cell as it was.", "In our tests the cohesive energies of 22 transition metals missed by 0.4 eV per atom on average, and a compound carries its elements' errors in proportion.", "The formation energy leaves out zero-point energy, which matters with so much hydrogen.", "A label such as H1 counts that element's sites, in the structure's order.", "The formation energy is relative to hcp Y (ferromagnetic in r²SCAN, unlike the real metal; the moments lower that metal by about 40 meV per Y atom), hcp Ru and H₂ molecules.", "Our list of phases has no other structure of this formula, so none was compared."], "caution": "Some of these results are doubtful; see the notes after them.", "structure": {"cell": {"a": 3.552, "b": 4.881, "c": 6.956}, "sites": [["Y", "2a", 0, 0, 0], ["Ru", "2c", 0.5, 0.5, 0], ["H", "2d", 0.5, 0, 0.5], ["H", "8l", 0, 0.2559, 0.3383]], "relaxed_in": "r²SCAN", "before_relaxation": {"source": "a calculated one from the Alexandria database", "space_group": "Immm", "cell": {"a": 3.572, "b": 4.899, "c": 6.769}, "sites": [["Y", "2a", 0, 0, 0], ["Ru", "2c", 0.5, 0.5, 0], ["H", "2d", 0.5, 0, 0.5], ["H", "8l", 0, 0.2578, 0.3331]]}}, "values": {"formation_energy_eV_per_atom": -0.429, "energy_above_hull_meV_per_atom": 41, "cohesive_energy_eV_per_atom": 3.59, "band_gap_eV": 0.4, "gap_is_direct": false, "least_direct_gap_eV": 1.2, "density_g_per_cm3": 5.37, "volume_Å3_per_atom": 8.62, "magnetic_order": "none", "dimensions_of_bonding": 3, "is_polar": false, "nearest_neighbours_Å": {"Ru–H": 1.68, "Y–H": 2.42}, "neighbours": {"Y": "14 H (8 at 2.42, 2 at 2.44 and 4 at 2.66 Å), 4 Ru at 3.02 Å and 2 Y at 3.55 Å [2 more Ru at 3.48 Å]", "Ru": "6 H (4 at 1.68 and 2 at 1.78 Å) and 4 Y at 3.02 Å [RuH₆ octahedron, angles 84 to 96°]", "H1": "2 Ru at 1.78 Å (180° apart) and 2 Y at 2.44 Å", "H2": "1 Ru at 1.68 Å and 3 Y (2 at 2.42 and 1 at 2.66 Å)"}, "shortest_distances_of_other_pairs_Å": {"Ru–Ru": 3.55}, "lowest_mixture_of_other_formulas": [{"formula": "YRuH4", "space_group": "P2_1/c", "share_of_atoms": 0.857, "formation_energy_eV_per_atom": -0.549, "structure_is_by_analogy": true}, {"formula": "H2", "share_of_atoms": 0.143}], "energy_above_that_mixture_meV_per_atom": 41}, "notes_on_the_results": {"notes": ["With a gap as narrow as this crystal's, r²SCAN can put the wrong valley lowest, as it does in Ge.", "Through its 14 H, Y shares faces with 2 Y and 4 Ru, edges with 8 Y and 2 Ru, and corners with 2 Y. Through its 6 H, Ru shares faces with 4 Y, edges with 2 Y, and corners with 2 Ru (Ru–H–Ru 180°).", "The relaxed crystal is itself among the listed phases, one from Alexandria.", "No moments survive from a start with parallel spins.", "The band gap is indirect, from Γ to the zone-boundary point k = (0.5, 0.5, 0). The least direct gap lies at a point near k = (0.52, 0.01, 0.02). Here k is in the reciprocal axes of the conventional cell.", "In r²SCAN, a gap as narrow as this crystal's is often half the real one, or less."]}, "run_times": {"relaxation_and_ground_state": ["The learned potential PET-MAD, first guess at the structure, which DFT may not use (7 atoms): 13 s on 4 vCPUs (AMD EPYC).", "r²SCAN single point, 5 runs (7 atoms): from 5 s (192 k-points, light settings) to 10 s (192 k-points, spin-polarised, light settings) on 4 vCPUs (Intel Xeon), summing to 39 s.", "r²SCAN relaxation (7 atoms, 288 k-points, 9 steps): 11 s on 4 vCPUs (Intel Xeon).", "r²SCAN single point with band energies, 3 runs (7 atoms, 500 k-points): from 6 s (bands at 15 k-points) to 12 s (bands at 33 k-points) on 4 vCPUs (Intel Xeon), summing to 28 s.", "Together these used 6.1 vCPU-minutes."]}}